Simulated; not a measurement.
{"material": "amorphous La₁O₀.₉₁N₀.₃₉ on monolayer MoTe₂", "family": "amorphous insulators on monolayer channels", "design": {"channel": "MoTe2", "host": "La", "guest": null, "share": 0.3, "nitrogen": 0.3}, "what": "one periodic stack of amorphous La₁O₀.₉₁N₀.₃₉ and monolayer MoTe₂, with two interfaces", "formula": "La54Mo12H8N22O52Te24", "method": "A stack is periodic, with one perfect trigonal prismatic sheet of 12 formula units between the two faces of a film of the insulator. The film was melted and quenched alone by the learned potential PET-MAD, with every mass set to 25 u, and four hydrogens on each face, which extra anions balance (two H₂O in an oxide). Restraints kept it within 21 Å, the anions apart, and each hydrogen on an anion near its face. That potential, with D3's dispersion, laid the sheet on the film and set the stack's height. Then r²SCAN+rVV10 relaxed its atoms for up to about eight steps at Γ, and r²SCAN at one other k-point lined up the sheet and the film's middle by the potentials at their atoms. The insulator's edges are medians over 6 cells of the glass alone, which PET-MAD quenched and r²SCAN relaxed. They are from PBE0 with 1/ε∞ of exact exchange, in one snapshot of PET-MAD's zero-point and 300 K vibrations. The sheet is cut from the 2H crystal, as r²SCAN+rVV10 relaxes that. Its edges are the free sheet's in HSE06, each moved as spin–orbit coupling moves r²SCAN's. The code is our DFT code, but for the crystal, the spin–orbit shifts and the glass's ε∞, which are VASP's.", "check_against_measurements": {"summary": "This method failed its check, against 20 barriers for holes by photoemission on MoS₂ and WS₂ of one or more layers. A change of insulator was 1.31 eV off (root mean square), where 0.5 was allowed and predicting no change gives 1.28. The values were 1.0 eV off, and the worst, one each of TiO₂ and ZnO, 2.5 eV. Three changes of channel on silica were 0.95 eV off, against 0.57. Six conduction edges by internal photoemission were from 0.4 eV too low to 1.4 eV too high. These figures are from before hydrogen was tethered to the anions in the melt. The channel's gap, which the barrier for electrons subtracts, is unchecked, as are the density, the permittivity and the bonds.", "properties": {}}, "caveats": ["The barriers rest on the dipoles of the film's faces, which the potential and the assumed amount of hydrogen set, and the standard errors leave that out. The potential feels no long-range field, and nothing keeps a film unpolarised. So a stack's barriers are for the film's middle, between faces whose own can differ by 2 eV. An insulator that is grown on a sheet may meet it quite differently, and its screening of the sheet's gap isn't included.", "A stack has a gap if r²SCAN gives it over 0.3 eV at its one k-point. The others are averaged in, and the mean is unsound if they are the majority.", "By our own rule, a cell is partly crystallised if its cations' strongest Bragg peak is over half a perfect crystal's. Glassy ones have 0.15 to 0.4 of it, and some lie between.", "The hybrid's gaps of these glasses can miss those of real films by about 2 eV either way. Silica's is 9.9 eV against a measured 8.9 (Afanas'ev and Stesmans, 2000).", "The quick quench leaves defects in some films, such as molecules of water, or silicon with under four anions."], "this_stack": {"electron_barrier_ev": null, "hole_barrier_ev": null, "r2scan_gap_at_one_k_point_ev": 0.182}, "mean_of_all_stacks": {"electron_barrier_ev": null, "hole_barrier_ev": null, "percent_with_a_gap": 0.0}, "partly_crystallised": false, "strongest_bragg_peak_of_the_cations": 0.344, "closest_pair_across_without_hydrogen": {"atoms": "Te–O", "angstrom": 3.01}, "hydrogens_on_no_anion": 0, "oxygens_with_two_or_more_hydrogens": 0, "quench_ps": 15.6, "structure_from_learned_potential": {"lattice_angstrom": [[12.271, 0.0, 0.0], [-6.135, 10.627, 0.0], [0.0, 0.0, 26.901]], "sites_fractional": [["Mo", 0.1863, 0.6547, 0.0618], ["Te", 0.8486, 0.3182, 0.9923], ["Te", 0.8507, 0.3216, 0.1284], ["Mo", 0.3495, 0.986, 0.0626], ["Te", 0.0173, 0.6536, 0.9951], ["Te", 0.0136, 0.6523, 0.1242], ["Mo", 0.1892, 0.1539, 0.0631], ["Te", 0.8494, 0.8166, 0.996], ["Te", 0.8525, 0.8216, 0.1305], ["Mo", 0.3525, 0.4853, 0.065], ["Te", 0.0155, 0.1497, 0.9989], ["Te", 0.0151, 0.1543, 0.1255], ["Mo", 0.5162, 0.8198, 0.064], ["Te", 0.1895, 0.4885, 0.9972], ["Te", 0.1826, 0.487, 0.1283], ["Mo", 0.5153, 0.3195, 0.0637], ["Te", 0.1848, 0.9877, 0.9949], ["Te", 0.1852, 0.9864, 0.1296], ["Mo", 0.6851, 0.6532, 0.0642], ["Te", 0.3517, 0.3208, 0.9964], ["Te", 0.3505, 0.3182, 0.1319], ["Mo", 0.8436, 0.9798, 0.0626], ["Te", 0.5175, 0.6529, 0.9982], ["Te", 0.5186, 0.6543, 0.1318], ["Mo", 0.6859, 0.1545, 0.0619], ["Te", 0.3519, 0.8211, 0.9957], ["Te", 0.348, 0.8188, 0.1301], ["Mo", 0.8462, 0.482, 0.0602], ["Te", 0.5166, 0.1536, 0.9966], ["Te", 0.5182, 0.1525, 0.1296], ["Mo", 0.0185, 0.8245, 0.062], ["Te", 0.6795, 0.4851, 0.9959], ["Te", 0.6845, 0.4848, 0.1296], ["Mo", 0.0153, 0.3248, 0.0609], ["Te", 0.6801, 0.9842, 0.9959], ["Te", 0.6836, 0.9877, 0.1298], ["N", 0.685, 0.7408, 0.3768], ["O", 0.5892, 0.3261, 0.8327], ["La", 0.8257, 0.8888, 0.5596], ["La", 0.3905, 0.4472, 0.5616], ["La", 0.0099, 0.637, 0.4786], ["La", 0.3899, 0.0574, 0.6275], ["O", 0.5725, 0.8945, 0.554], ["O", 0.2511, 0.021, 0.8135], ["O", 0.3125, 0.6582, 0.6116], ["La", 0.2331, 0.0104, 0.4051], ["La", 0.8605, 0.3281, 0.5202], ["La", 0.5396, 0.635, 0.3183], ["La", 0.3787, 0.2412, 0.8209], ["La", 0.0981, 0.4909, 0.5986], ["O", 0.166, 0.3387, 0.5793], ["N", 0.8887, 0.5167, 0.5596], ["La", 0.2151, 0.4931, 0.3206], ["O", 0.2981, 0.3263, 0.8722], ["La", 0.3464, 0.2173, 0.2791], ["La", 0.3947, 0.3561, 0.4073], ["O", 0.0379, 0.3049, 0.3357], ["N", 0.4839, 0.1379, 0.2797], ["O", 0.1871, 0.7027, 0.7651], ["La", 0.9818, 0.8903, 0.8434], ["O", 0.737, 0.9298, 0.639], ["N", 0.2442, 0.1961, 0.3531], ["O", 0.3583, 0.1035, 0.5471], ["O", 0.5343, 0.3834, 0.5801], ["O", 0.652, 0.1686, 0.5264], ["N", 0.385, 0.5579, 0.3873], ["N", 0.5594, 0.0108, 0.8043], ["O", 0.604, 0.2009, 0.6559], ["La", 0.513, 0.3645, 0.671], ["O", 0.7462, 0.8652, 0.4763], ["O", 0.3397, 0.9525, 0.7208], ["N", 0.5188, 0.4229, 0.316], ["La", 0.3349, 0.7915, 0.5353], ["O", 0.5568, 0.6449, 0.5494], ["La", 0.6974, 0.0821, 0.6023], ["O", 0.2804, 0.3495, 0.4812], ["O", 0.0755, 0.0409, 0.4541], ["La", 0.0418, 0.1382, 0.3746], ["O", 0.7251, 0.782, 0.2633], ["N", 0.0481, 0.0953, 0.8185], ["O", 0.4634, 0.3932, 0.7557], ["La", 0.561, 0.6722, 0.4555], ["N", 0.0313, 0.5796, 0.6686], ["La", 0.1269, 0.178, 0.6361], ["O", 0.7996, 0.7272, 0.6198], ["O", 0.997, 0.2961, 0.4498], ["La", 0.8359, 0.8458, 0.6982], ["N", 0.7833, 0.8821, 0.8799], ["La", 0.0568, 0.7092, 0.3404], ["La", 0.0787, 0.5124, 0.8221], ["N", 0.9302, 0.7725, 0.5163], ["O", 0.0284, 0.8283, 0.6916], ["O", 0.1247, 0.4218, 0.2429], ["La", 0.3424, 0.8872, 0.2694], ["N", 0.5929, 0.4863, 0.4671], ["La", 0.5352, 0.1155, 0.3648], ["O", 0.4404, 0.5061, 0.6524], ["N", 0.4413, 0.1834, 0.4239], ["N", 0.1197, 0.5638, 0.3886], ["O", 0.0889, 0.738, 0.851], ["O", 0.6918, 0.0648, 0.3927], ["O", 0.9399, 0.2764, 0.8302], ["O", 0.5315, 0.621, 0.8104], ["La", 0.974, 0.216, 0.2502], ["La", 0.1478, 0.9536, 0.5282], ["La", 0.3981, 0.5475, 0.7371], ["N", 0.9078, 0.0442, 0.3064], ["N", 0.0423, 0.04, 0.5724], ["La", 0.1971, 0.4828, 0.4529], ["O", 0.7513, 0.9546, 0.751], ["La", 0.7238, 0.5677, 0.5464], ["La", 0.9779, 0.6587, 0.7477], ["N", 0.8594, 0.7545, 0.7806], ["La", 0.3445, 0.7597, 0.3886], ["O", 0.2453, 0.4878, 0.7938], ["O", 0.8881, 0.2907, 0.614], ["O", 0.4841, 0.817, 0.3162], ["N", 0.3046, 0.9078, 0.3513], ["La", 0.5878, 0.0132, 0.7192], ["O", 0.7196, 0.4876, 0.7094], ["La", 0.04, 0.5524, 0.2349], ["La", 0.5237, 0.2515, 0.5046], ["O", 0.8393, 0.2871, 0.2473], ["La", 0.362, 0.535, 0.8709], ["N", 0.9095, 0.6562, 0.4052], ["La", 0.177, 0.0148, 0.7304], ["O", 0.2092, 0.6618, 0.2881], ["La", 0.9908, 0.7148, 0.6142], ["La", 0.8895, 0.8286, 0.4283], ["O", 0.0308, 0.9081, 0.3548], ["La", 0.3286, 0.8856, 0.8103], ["O", 0.4603, 0.8052, 0.4598], ["La", 0.7029, 0.9322, 0.3358], ["La", 0.0773, 0.2396, 0.8793], ["O", 0.2112, 0.8436, 0.4705], ["O", 0.4683, 0.7585, 0.7182], ["N", 0.1658, 0.586, 0.5181], ["La", 0.7124, 0.4897, 0.3966], ["O", 0.4063, 0.7574, 0.8634], ["O", 0.7776, 0.2138, 0.738], ["O", 0.7071, 0.3136, 0.3489], ["La", 0.9108, 0.3679, 0.3797], ["O", 0.8423, 0.101, 0.5328], ["O", 0.4792, 0.9249, 0.6405], ["O", 0.819, 0.4071, 0.4501], ["La", 0.6196, 0.8452, 0.8152], ["La", 0.0608, 0.1874, 0.5094], ["O", 0.863, 0.4684, 0.7957], ["O", 0.1544, 0.4606, 0.8874], ["La", 0.9327, 0.1437, 0.761], ["La", 0.9637, 0.9019, 0.2747], ["La", 0.2732, 0.7563, 0.6822], ["N", 0.1059, 0.8052, 0.2521], ["La", 0.6767, 0.5239, 0.7903], ["La", 0.8162, 0.3708, 0.6768], ["O", 0.0083, 0.0568, 0.7024], ["O", 0.9101, 0.521, 0.2986], ["La", 0.7292, 0.25, 0.8187], ["La", 0.6622, 0.9992, 0.4777], ["O", 0.2125, 0.8487, 0.5954], ["N", 0.2999, 0.1658, 0.6709], ["O", 0.1257, 0.1102, 0.2388], ["La", 0.6934, 0.3286, 0.2664], ["La", 0.5317, 0.7494, 0.6236], ["H", 0.705, 0.7869, 0.229], ["H", 0.5793, 0.4627, 0.2862], ["H", 0.1392, 0.1001, 0.2041], ["H", 0.099, 0.8261, 0.2157], ["H", 0.7999, 0.9524, 0.9043], ["H", 0.7388, 0.8031, 0.9016], ["H", 0.4149, 0.7947, 0.8959], ["H", 0.0694, 0.7176, 0.8857]]}, "structure_after_r2scan": {"lattice_angstrom": [[12.271, 0.0, 0.0], [-6.135, 10.627, 0.0], [0.0, 0.0, 26.901]], "sites_fractional": [["Mo", 0.2457, 0.692, 0.0603], ["Te", 0.8943, 0.3517, 0.9892], ["Te", 0.8941, 0.353, 0.1313], ["Mo", 0.3772, 0.0006, 0.0611], ["Te", 0.0604, 0.6873, 0.9986], ["Te", 0.0586, 0.688, 0.1158], ["Mo", 0.2515, 0.1781, 0.0614], ["Te", 0.8997, 0.855, 0.9923], ["Te", 0.9017, 0.8575, 0.1309], ["Mo", 0.3955, 0.5195, 0.0639], ["Te", 0.0689, 0.1885, 0.0033], ["Te", 0.0687, 0.1923, 0.1194], ["Mo", 0.5668, 0.8703, 0.0623], ["Te", 0.2371, 0.5244, 0.9947], ["Te", 0.2328, 0.5239, 0.1295], ["Mo", 0.5628, 0.3669, 0.0623], ["Te", 0.2333, 0.0205, 0.9878], ["Te", 0.2332, 0.0182, 0.1333], ["Mo", 0.7478, 0.6889, 0.0623], ["Te", 0.3978, 0.3603, 0.9944], ["Te", 0.396, 0.3557, 0.1316], ["Mo", 0.8802, 0.0048, 0.0615], ["Te", 0.5683, 0.6917, 0.0004], ["Te", 0.571, 0.694, 0.1253], ["Mo", 0.746, 0.186, 0.0617], ["Te", 0.3991, 0.8546, 0.9917], ["Te", 0.3956, 0.8522, 0.1311], ["Mo", 0.8753, 0.4997, 0.0594], ["Te", 0.5628, 0.1866, 0.001], ["Te", 0.5627, 0.1851, 0.1226], ["Mo", 0.0687, 0.8772, 0.0602], ["Te", 0.7253, 0.5185, 0.9919], ["Te", 0.7295, 0.5178, 0.1311], ["Mo", 0.0575, 0.3734, 0.0603], ["Te", 0.7303, 0.0229, 0.9923], ["Te", 0.7324, 0.0227, 0.1321], ["N", 0.6817, 0.7985, 0.3803], ["O", 0.5714, 0.2986, 0.8303], ["La", 0.8143, 0.9041, 0.5708], ["La", 0.3539, 0.4458, 0.5679], ["La", 0.0066, 0.624, 0.4689], ["La", 0.3544, 0.0257, 0.6355], ["O", 0.5707, 0.8948, 0.5526], ["O", 0.2363, 0.9926, 0.8173], ["O", 0.2997, 0.6361, 0.611], ["La", 0.224, 0.0101, 0.405], ["La", 0.8505, 0.3121, 0.5149], ["La", 0.5416, 0.6586, 0.3264], ["La", 0.3594, 0.2149, 0.8195], ["La", 0.08, 0.4996, 0.5916], ["O", 0.1272, 0.3289, 0.5797], ["N", 0.8967, 0.5765, 0.549], ["La", 0.2128, 0.502, 0.3188], ["O", 0.2812, 0.2927, 0.8761], ["La", 0.3477, 0.233, 0.2833], ["La", 0.3912, 0.3598, 0.4102], ["O", 0.0463, 0.3067, 0.3324], ["N", 0.4771, 0.1437, 0.2811], ["O", 0.1808, 0.6612, 0.7668], ["La", 0.9647, 0.8707, 0.8455], ["O", 0.7151, 0.9444, 0.6448], ["N", 0.2392, 0.2001, 0.3558], ["O", 0.3475, 0.0376, 0.5465], ["O", 0.5038, 0.3715, 0.5766], ["O", 0.6443, 0.1614, 0.5161], ["N", 0.3814, 0.5725, 0.3915], ["N", 0.5446, 0.9831, 0.8044], ["O", 0.5749, 0.1854, 0.6541], ["La", 0.4908, 0.3454, 0.669], ["O", 0.7486, 0.8447, 0.4893], ["O", 0.3073, 0.919, 0.7223], ["N", 0.513, 0.4359, 0.3264], ["La", 0.3373, 0.803, 0.5351], ["O", 0.5256, 0.6353, 0.5507], ["La", 0.6646, 0.0819, 0.5991], ["O", 0.2687, 0.3405, 0.4855], ["O", 0.0584, 0.0153, 0.4581], ["La", 0.0339, 0.1326, 0.3736], ["O", 0.7199, 0.7917, 0.2631], ["N", 0.0402, 0.0702, 0.812], ["O", 0.4475, 0.3749, 0.7557], ["La", 0.5444, 0.6776, 0.4604], ["N", 0.0106, 0.5616, 0.6703], ["La", 0.1111, 0.1719, 0.6393], ["O", 0.762, 0.7292, 0.6249], ["O", 0.9832, 0.2743, 0.4476], ["La", 0.8109, 0.8201, 0.7063], ["N", 0.7852, 0.9002, 0.8818], ["La", 0.0408, 0.6989, 0.3362], ["La", 0.0629, 0.4807, 0.8254], ["N", 0.9231, 0.7071, 0.5308], ["O", 0.0023, 0.8099, 0.7008], ["O", 0.1194, 0.4343, 0.2391], ["La", 0.3422, 0.9003, 0.2719], ["N", 0.5947, 0.5121, 0.4621], ["La", 0.5297, 0.1198, 0.3678], ["O", 0.4027, 0.4753, 0.6564], ["N", 0.4404, 0.1905, 0.4274], ["N", 0.105, 0.5561, 0.385], ["O", 0.071, 0.6987, 0.8486], ["O", 0.714, 0.0963, 0.3897], ["O", 0.9179, 0.247, 0.8318], ["O", 0.5085, 0.5962, 0.8137], ["La", 0.9863, 0.223, 0.2479], ["La", 0.1225, 0.9187, 0.5303], ["La", 0.3745, 0.5227, 0.7406], ["N", 0.9133, 0.0494, 0.3029], ["N", 0.0394, 0.0317, 0.5747], ["La", 0.1844, 0.4699, 0.448], ["O", 0.7368, 0.9312, 0.7565], ["La", 0.6964, 0.5717, 0.5428], ["La", 0.9726, 0.6425, 0.754], ["N", 0.8373, 0.7274, 0.7882], ["La", 0.3327, 0.7634, 0.391], ["O", 0.2179, 0.4375, 0.7991], ["O", 0.8485, 0.3082, 0.6044], ["O", 0.4785, 0.8298, 0.3162], ["N", 0.2961, 0.9103, 0.352], ["La", 0.5772, 0.9817, 0.718], ["O", 0.6997, 0.4764, 0.7057], ["La", 0.058, 0.5815, 0.2268], ["La", 0.4928, 0.2238, 0.5113], ["O", 0.7992, 0.2162, 0.2567], ["La", 0.3447, 0.5032, 0.875], ["N", 0.8914, 0.6517, 0.3985], ["La", 0.1505, 0.9992, 0.7357], ["O", 0.21, 0.6724, 0.2866], ["La", 0.9649, 0.7056, 0.6212], ["La", 0.868, 0.8205, 0.4215], ["O", 0.0228, 0.908, 0.3536], ["La", 0.3119, 0.8567, 0.8098], ["O", 0.4608, 0.8369, 0.4594], ["La", 0.7019, 0.9703, 0.3222], ["La", 0.0623, 0.2093, 0.8767], ["O", 0.1946, 0.8366, 0.4655], ["O", 0.4635, 0.7383, 0.7169], ["N", 0.176, 0.588, 0.5114], ["La", 0.7008, 0.4713, 0.3982], ["O", 0.384, 0.725, 0.8657], ["O", 0.758, 0.1862, 0.7365], ["O", 0.7011, 0.3114, 0.3448], ["La", 0.8928, 0.3371, 0.3747], ["O", 0.8362, 0.1034, 0.5343], ["O", 0.4548, 0.9034, 0.6391], ["O", 0.8195, 0.3989, 0.4458], ["La", 0.6032, 0.822, 0.8209], ["La", 0.0556, 0.1751, 0.5091], ["O", 0.8434, 0.4388, 0.7864], ["O", 0.1341, 0.4247, 0.8928], ["La", 0.9163, 0.1248, 0.7595], ["La", 0.9591, 0.9044, 0.2731], ["La", 0.2516, 0.7259, 0.6824], ["N", 0.1018, 0.8073, 0.2482], ["La", 0.6584, 0.4994, 0.7894], ["La", 0.7987, 0.3598, 0.6831], ["O", 0.9829, 0.0343, 0.6997], ["O", 0.9069, 0.5134, 0.2834], ["La", 0.7052, 0.2168, 0.818], ["La", 0.672, 0.9941, 0.4719], ["O", 0.1859, 0.8169, 0.6035], ["N", 0.2738, 0.1491, 0.6746], ["O", 0.1286, 0.1157, 0.2373], ["La", 0.6942, 0.3118, 0.2607], ["La", 0.523, 0.7447, 0.6248], ["H", 0.6885, 0.7728, 0.2293], ["H", 0.5827, 0.4631, 0.2993], ["H", 0.1526, 0.1085, 0.2038], ["H", 0.0974, 0.8419, 0.2138], ["H", 0.7965, 0.9826, 0.8959], ["H", 0.7496, 0.842, 0.912], ["H", 0.3838, 0.761, 0.8977], ["H", 0.0497, 0.6911, 0.8836]]}, "definitions": "The barrier for holes is the channel's valence edge less the insulator's, and that for electrons is the insulator's conduction edge less the channel's. By our own rule, the glass's valence edge passes over one filled level for every 20 anions, which in oxides usually puts it 0.2 to 0.7 eV under the highest, and with nitrogen can put it further. Its conduction edge passes over up to as many empty levels that are spread over fewer than ten atoms.", "notes_on_the_results": {"why_null": "Most of this design's stacks have no gap, so charge can cross their interfaces and pin the line-up. The mean barriers are left null, as are those of each stack with no gap."}, "run_times": ["r²SCAN and HSE06 on the channel in our DFT code, 2 runs (3 to 12 atoms): 17 to 235 s each on 16 vCPUs (AMD EPYC, Intel Xeon).", "melt, quench and vibrations of the glass with PET-MAD, 6 runs (92 atoms): 809 to 1,671 s each on 4 vCPUs (AMD EPYC, Intel Xeon).", "r²SCAN relaxation of the glass in our DFT code, 6 runs (92 atoms): 412 to 1,314 s each on 16 vCPUs (AMD EPYC).", "levels of the glass in our DFT code, once with HSE06 and twice with dielectric-dependent PBE0, 6 runs (92 atoms): 327 to 481 s each on 16 vCPUs (AMD EPYC).", "melt and quench of the film with PET-MAD, 16 runs (136 atoms): 1,942 to 4,006 s each on 4 vCPUs (AMD EPYC).", "relaxation of the sheet on the film with PET-MAD and D3, 16 runs (172 atoms): 446 to 1,077 s each on 4 vCPUs (AMD EPYC).", "r²SCAN+rVV10 relaxation of the stack in our DFT code, 16 runs (172 atoms): 159 to 588 s each on 16 vCPUs (AMD EPYC, Intel Xeon)."]}